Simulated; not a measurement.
{"formula": "CuInSeS", "space_group": "Cc", "property": "point defect", "of": {"defect": "F on Se's site"}, "method": {"name": "HSE06 supercell at one k-point, with the atoms held where r²SCAN left them after a search in PBEsol, and corrected for its size", "program": "VASP 6.6.1, with our DFT code for the band gap and the permittivities, and pydefect 0.10.1 for the correction"}, "notes": ["Charges from +1 to −3 were calculated, in a supercell of 48 atoms whose images lie 10.6 Å apart. There, at one mean-value k-point, away from Γ, VASP relaxed 20 defect structures with PBEsol, and then, with r²SCAN, the best at each charge that the defect held. A relaxation stops, often at its first step in the second functional, once it is predicted to gain under 4 meV more in the first or 8 meV in the second, and that gain is counted. One that runs out of steps may have up to 50 meV left. The size correction (after Kumagai and Oba) uses a static permittivity of 11.5 to 12.0 by axis, from our DFT code's perturbation theory with r²SCAN. That functional gives this crystal a direct gap of only 0.25 eV, so the permittivity is a rough one, from a coarse k-mesh that avoids the points of high symmetry.", "A shallow level's depth isn't the hybrid's own, since the model takes its mass and permittivity from the study in r²SCAN.", "The remaining notes are on the crystal's structure and ground state.", "r²SCAN puts Cu's and Ag's filled d levels too high, so such a compound's gap is typically 0.6 to 1.1 eV too narrow, and can close."], "caution": "Some of these results are doubtful; see the notes after them.", "values": {"host_band_gap_eV": 1.0, "stable_charges": [1, 0], "transition_levels": [{"charges": "+1/0", "above_valence_band_eV": 0.99, "below_conduction_band_eV": 0.01, "kind": "shallow donor"}]}, "structure": {"cell": {"a": 8.006, "b": 8.007, "c": 6.958, "beta": 125.06}, "sites": [["Cu", "4a", 0, 0.1088, 0], ["In", "4a", 0.0193, 0.3709, 0.4992], ["Se", "4a", 0.3713, 0.1419, 0.2489], ["S", "4a", 0.401, 0.3873, 0.7497]], "relaxed_in": "r²SCAN", "starting_structure": "a calculated one from the Open Quantum Materials Database"}, "ground_state": {"method": "r²SCAN", "program": "our DFT code", "energy_above_hull_meV_per_atom": 2, "magnetic_order": "none"}, "notes_on_the_results": {"notes": ["VASP then ran HSE06 on three of the defect's structures and on the perfect cell, with the atoms held. Those are the states that were stable in r²SCAN or might become so, and the hybrid hasn't tested any other charge. The valence-band top is the perfect cell's highest level, moved by r²SCAN's step from its k-point to the true top, and the gap of 1.0 eV is HSE06's by our DFT code.", "As the Fermi level rises through the gap, the defect's charge goes from +1 to 0. (+1/0) is shallow: no deeper state of its electron was found, and a hydrogen-like model with a calculated band mass of 0.1 free-electron masses binds it by roughly 0.01 eV. No negative state was found to be stable in the gap (though the crossing (+1/−1) lies only 0.10 eV inside the conduction band).", "Counting from the valence-band top, the study from r²SCAN's energies, in the same gap, has (+1/0) shallow, about 0.01 eV from the conduction-band bottom by a hydrogen-like model.", "At a charge of +1, it has 2 In at 2.17 Å, where Se had 2 Cu at 2.45 Å and 2 In at 2.60 Å (of which 2 Cu are now 3.56 Å away), and lies 1.0 Å off the site.", "With so narrow a gap in r²SCAN the bands are far from parabolic, so the band mass is rough, and so is a shallow level's depth. Only the nearest neighbours are listed, so longer bonds may be left out."], "on_the_method": {"known_error": "Twenty donors' levels were 0.13 eV from measured ones on average, but the eight deeper than 0.1 eV were 0.3 off and the worst 1.2."}}, "run_times": {"this_property": ["Our DFT code, r²SCAN single point (8 atoms, 60 k-points): 11 s on 4 vCPUs (AMD EPYC).", "Our DFT code, HSE06 single point with band energies (8 atoms, 75 k-points, bands at 1 k-point): 77 s on 16 vCPUs (AMD EPYC).", "Our DFT code, r²SCAN single point with band energies (8 atoms, 5×5×5 k-mesh, bands at 4 k-points): 16 s on 4 vCPUs (AMD EPYC).", "Our DFT code, r²SCAN DFPT permittivity and Born charges with their ground state (8 atoms, 48 k-points): 2.9 min on 16 vCPUs (AMD EPYC).", "Our DFT code, r²SCAN DFPT Γ-point phonons with their ground state (8 atoms, 48 k-points): 13 min on 16 vCPUs (AMD EPYC).", "pydefect, finite-size charge corrections, 25 runs: 2 to 4 s each on 4 vCPUs, summing to 56 s.", "Its runs, timed or not, include those on the perfect crystal, and the semilocal search for the defect's structures."]}}